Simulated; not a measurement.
{"formula": "Sr2Zr7O16", "space_group": "R-3", "property": "point defect", "of": {"defect": "Sr on Zr's site", "site": ["Zr", "18f", 0.0015, 0.3715, 0.885]}, "method": {"name": "r²SCAN supercell at one k-point, searched from several starting structures in PBEsol, corrected for its size, and set against HSE06's band edges", "program": "VASP 6.6.1, with our DFT code for the band edges and the permittivity, and pydefect 0.10.1 for the correction", "known_error": "This sort of defect wasn't checked systematically, but donors' levels deeper than 0.1 eV were 0.4 eV from measured ones on average, and anion vacancies' 0.6 eV, and localised holes were up to 0.8 eV too deep; formation energies were 0.5 eV off for Schottky and Frenkel pairs, nearly all in halides, and a like calculation of neutral oxygen vacancies was 0.8 eV off."}, "notes": ["Charges from 0 to −2 were calculated, in a supercell of 75 atoms whose images lie 9.7 Å apart. There, at one mean-value k-point, away from Γ, VASP relaxed eleven defect structures with PBEsol, and then, with r²SCAN, the best at each charge that the defect held. A relaxation stops, often at its first step in the second functional, once it is predicted to gain under 4 meV more in the first or 8 meV in the second, and that gain is counted. One that runs out of steps may have up to 50 meV left. The size correction (after Kumagai and Oba) uses a static permittivity of 20 to 22 by axis. Of two sites it is on the one that is lowest at a charge of −2, by 0.52 eV in PBEsol. Its other charges were started only there, and on another site its levels may differ.", "This Sr has no valence electron left to give once the defect's charge is −2, so at 0 the further holes are on the host's atoms. Only the nearest neighbours are listed, so longer bonds may be left out. HSE06 often makes so wide a gap too narrow, by a few tenths of an eV or, in the widest, by over 2 eV, so levels may lie further from one edge or both than is given, and one just inside the true gap may be missed. The edges' error also passes into the formation energies of charged states, and of those with a shallow or localised carrier.", "The remaining notes are on the crystal's structure and ground state.", "The gap in r²SCAN is typically 20 to 30% too narrow, by our tests."], "caution": "Some of these results are doubtful; see the notes after them.", "structure": {"cell": {"a": 6.417, "c": 26.833}, "sites": [["Sr", "6c", 0, 0, 0.3335], ["Zr", "3a", 0, 0, 0], ["Zr", "18f", 0.0015, 0.3715, 0.885], ["O", "6c", 0, 0, 0.2367], ["O", "6c", 0, 0, 0.4283], ["O", "18f", 0.0057, 0.2802, 0.9577], ["O", "18f", 0.0135, 0.2898, 0.1367]], "relaxed_in": "r²SCAN", "starting_structure": "a calculated one from the Materials Project"}, "values": {"host_band_gap_eV": 5.67, "stable_charges": [0, -1, -2], "further_charges_may_be_stable": true, "transition_levels": [{"charges": "0/-1", "above_valence_band_eV": null, "below_conduction_band_eV": null}, {"charges": "-1/-2", "above_valence_band_eV": 1.21, "below_conduction_band_eV": 4.46, "kind": "hole localised at the defect"}], "formation_energy_with_fermi_level_at_valence_band_top_eV": {"0": 5.3, "-1": 5.31, "-2": 6.52}, "formation_energy_with_fermi_level_in_mid_gap_eV": 0.85, "growth_for_these_energies": {"favours_the_defect": "most", "chemical_potentials_from_elements_at_0_K_eV": {"Sr": -5.61, "Zr": -9.05}, "in_equilibrium_with": ["O₂ gas at 1000 K and 1 bar", "solid SrZrO₃ from the Materials Project"]}, "opposite_growth": {"chemical_potentials_from_elements_at_0_K_eV": {"Sr": -1.39, "Zr": -0.4}, "in_equilibrium_with": ["solid ZrO₂ from the Materials Project", "solid ZrO (structure by analogy)"], "adds_to_formation_energy_eV": 4.44}, "unpaired_electrons": {"0": 0, "-1": 1, "-2": 0}, "capture_of_a_carrier": {"charge_before": -1, "captures": "electron", "zero_phonon_line_eV": 4.46, "relaxation_energy_eV": 1.23, "mean_phonon_energy_meV": 54, "huang_rhys_factor": 22.8, "classical_barrier_to_nonradiative_capture_eV": 2.13, "emission_peak_if_radiative_eV": 3.24, "emission_width_at_300_K_eV": 0.69}}, "ground_state": {"method": "r²SCAN", "program": "our DFT code", "energy_above_hull_meV_per_atom": 0, "magnetic_order": "none"}, "notes_on_the_results": {"notes": ["Aligned by the mean electrostatic potential, HSE06's valence-band top lies 0.72 eV below r²SCAN's, and its conduction-band bottom 0.38 eV above r²SCAN's, whose gap is 4.57 eV with the supercell's settings. Unless it is said below, a deep level stays put while those edges move, so its depth changes by that edge's shift.", "The level (0/−1) isn't settled, since if the localised hole comes out too deep, it comes out too near the valence band. The crossing (0/−2) doesn't depend on that, and lies 0.61 eV above the valence-band top. At the level (−1/−2) the hole is localised on a single O (one with 2 Sr and 2 Zr neighbours). Its energy is taken from the orbital that it empties, in the distorted cell with that orbital filled, since r²SCAN would spread it out, and moves with the valence-band top from r²SCAN to HSE06.", "At a charge of −2, it has 7 O at 2.31 to 2.62 Å, where Zr had 7 O at 2.04 to 2.30 Å. At a charge of 0, it has 7 O at 2.30 to 2.57 Å, where Zr had 7 O at 2.04 to 2.30 Å, and one O atom has moved 1.7 Å off its site, and two O have formed a bond of 1.51 Å. At a charge of −1 the defect has the localised hole. 64% of its orbital is on one O, with 19% on another O nearby. The first O's 2 bonds to Zr, of 2.06 to 2.08 Å, lengthen by between 0.09 and 0.16 Å, and its 2 bonds to Sr, of 2.56 to 2.65 Å, lengthen by between 0.03 and 0.11 Å.", "At a charge of −1 the defect can capture an electron from the conduction-band bottom, which frees 4.46 eV. The atoms then move, by 2.5 amu^½ Å in mass-weighted distance, and give 1.23 eV to phonons, so the emission peaks at 3.24 eV. Of that relaxation, 0.34 eV is the correction for the cell's size, mostly for the ions' polarisation beyond it. The motion and its forces are only those within the cell. By the forces that set off that motion, the phonons' mean energy is 54 meV, and so the Huang–Rhys factor is 23. That makes the band 0.61 eV wide at half its height in the cold, and 0.69 eV at 300 K. The two states' parabolas cross 2.1 eV up, which is the classical barrier to capture without light. Any error in HSE06's gap passes into these energies. Stiff modes rule the phonons' mean energy, so the Huang–Rhys factor is a lower bound. The electron is taken from its band's edge, though by this method it first traps itself in this crystal, by perhaps 0.76 eV, which would lower the zero-phonon line by as much. In our tests in GaN, this method's emission peaks were 0.15 to 0.9 eV too low.", "No run was made at a positive charge, since the search stops where PBEsol shows no level of the defect's own for more holes, so such a state isn't ruled out.", "By this method a hole also traps itself in the perfect crystal, by 0.61 eV, so no more than the rest of its depth binds it to the defect.", "These numbers aren't settled, and are only for information. Counted from the valence-band top, the runs put the level (0/−1) at 0.02 eV.", "O₂ is taken as no richer than at 1000 K and 1 bar, and all else is at 0 K. With the Fermi level less than 2.41 eV below the conduction-band bottom its energy is below zero, so it would form until it had pushed the Fermi level back."]}, "run_times": {"this_property": ["Our DFT code, r²SCAN single point (25 atoms, 32 k-points): 5 s on 4 vCPUs (AMD EPYC 9R45).", "Our DFT code, HSE06 single point with band energies (25 atoms, 25 k-points, bands at 3 k-points): 96 s on 16 vCPUs (AMD EPYC).", "Our DFT code, r²SCAN single point with band energies (25 atoms, 81 k-points, bands at 4 k-points): 15 s on 4 vCPUs (Intel Xeon 6975P-C).", "Our DFT code, r²SCAN DFPT Γ-point phonons, permittivity and Born charges with their ground state (25 atoms, 32 k-points, further k-points of its own for the field's response): 51 s on 16 vCPUs (AMD EPYC).", "pydefect, finite-size charge corrections, 18 runs: 2 to 4 s each on 4 vCPUs (AMD EPYC), summing to 51 s.", "Its runs, timed or not, include those on the perfect crystal, and any on an element, but not those behind its hull of competing phases."]}}